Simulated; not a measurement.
{"formula": "YCu5Ga2", "space_group": "Immm", "property": "optical response and colour of a metal", "method": {"name": "r²SCAN", "program": "dft", "known_error": "In our tests on 21 metals, its reflectance near 633 nm missed the measured one by 4 percentage points in the median, but by 19 to 28 in copper, TiN and AuAl₂, and in an earlier test by 38 in VN."}, "notes": ["The spectrum is that of independent particles, without local fields or spin–orbit coupling. The free electrons' damping isn't calculated, but taken as 0.1 eV. The transitions between bands are smeared by 0.1 eV, and their lifetimes, which would smooth peaks and dips, are left out.", "A reflectance is a flat surface's at normal incidence, and the colour is that of its mirror reflection in daylight. They and ε are means over polarisations. The film is free-standing and has that mean ε, and the sunlight is AM1.5G. The sphere is far smaller than the wavelength, and a value for a range is a mean over photon energy.", "r²SCAN puts the filled d bands of Cu too high, so any transitions from them begin too low, in a true metal by some tenths of an eV.", "The lowest plasmon is taken as the first energy at which ε₁ rises through zero with an ε₂ under 2, or under 5 if that zero is sharp. The strongest peak of energy loss can lie far higher. Over 8 eV ε₁ often grazes zero, so the plasmon can be many eV wide, and another zero could have counted. Its energy hasn't been tested against measurement."], "structure": {"cell": {"a": 3.736, "b": 6.778, "c": 9.559}, "sites": [["Y", "2a", 0, 0, 0], ["Cu", "2d", 0.5, 0, 0.5], ["Cu", "8l", 0, 0.1834, 0.3679], ["Ga", "4j", 0.5, 0, 0.2476]], "relaxed_in": "r²SCAN", "starting_structure": "a calculated one from the Alexandria database"}, "values": {"unscreened_plasma_energy_of_free_electrons_eV": 5.88, "least_unscreened_plasma_energy_over_polarisations_eV": 5.52, "polarisation_of_plasmon_and_onset": "along a", "lowest_plasmon_eV": 13.73, "interband_onset_eV": null, "reflectance_percent": {"450 nm": 46, "550 nm": 66, "633 nm": 78, "650 nm": 79}, "permittivity_at_633_nm": {"ε1": -14, "ε2": 8.2}, "interband_ε2": {"0.5 eV": 104, "0.75 eV": 63, "1 eV": 37, "1.25 eV": 30, "1.5 eV": 18, "2 eV": 7.4, "3 eV": 7.5, "5 eV": 7.5}, "plasmonic_quality_−ε1/ε2_at_633_nm": 1.7, "colour_CIELAB": {"L*": 85, "a*": 3, "b*": 18, "C*": 19}, "sunlight_absorbed_by_an_opaque_piece_percent": 27, "daylight_through_a_10_nm_film_percent": 43, "width_of_hyperbolic_range_eV": 0.0, "absorption_of_a_small_sphere_in_water_um2_per_um3": {"400 to 700 nm": 28, "700 to 1350 nm": 2.7}, "mean_interband_ε2_from_800_to_2500_nm": 46}, "ground_state": {"method": "r²SCAN", "program": "dft", "energy_above_hull_meV_per_atom": 94, "magnetic_order": "none"}, "notes_on_the_results": {"notes": ["The free electrons' plasma energy is 5.88 eV (6.5 along a, 5.5 along b and 5.5 along c). The plasmon is given for light polarised along a, where the crystal conducts best. That polarisation's ε₁ first rises through zero at 3.82 eV, but with an ε₂ of 6.9 that is too damped to count as a plasmon. The lowest zero that is sharp, or has little loss, is the plasmon at 13.73 eV.", "Up to 8 eV, the mean ε₂ of the transitions between bands has a local peak of 9.3 at 4.1 eV. For light polarised along a, the ε₂ of the transitions between bands is already over 1 at 0.3 eV, the lowest energy that is looked at, so no onset is given. A clear window, in which it stays under 1 just above the plasmon, is looked for only where the plasmon lies under 5 eV.", "At 633 nm, depending on the polarisation, it reflects 81% along a, 78% along b and 75% along c, a contrast of 6 points.", "The absorption of a small sphere of it in water has no strong, clear peak between 0.5 and 5 eV, but rises to 66 μm² per μm³ by 5 eV. The sphere's plasmon needs ε₁ near −3.5 and a small ε₂.", "From 3.04 eV to 4.08 eV, ε₁ is negative for one polarisation and positive for another. But to count as hyperbolic it has to be larger in size than ε₂ in both, and no such range is 0.05 eV wide. Within that stretch it comes nearest at 3.38 eV, where ε is −2.1 + 6.1i along a, −1.1 + 7.5i along b and 1.1 + 9.1i along c."]}, "run_times": {"this_property": ["r²SCAN single point with independent-particle optics (8 atoms, 540 k-points, 270-point k-mesh for the optics, 112 bands, k·p interpolation between the k-points): 2.5 min on 4 vCPUs (Intel Xeon)."]}}